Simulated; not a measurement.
{"formula": "Ni3Zn2Al2", "space_group": "R-3m", "property": "orbital make-up of the electronic states", "method": {"name": "r²SCAN, with Löwdin's projections of the states", "program": "our DFT code", "known_error": "In our tests on 61 crystals, our DFT code and VASP agreed within 0.05 eV on a centre and 1 point on a share nine times in ten, but another choice of orbitals often changes a share by 10 to 60% of itself, and typically moves a centre by 0.1 eV, or by 0.3 for an early metal's d and 0.7 for a metal's p."}, "notes": ["Our DFT code projects the states on free atoms' orbitals, made orthogonal by Löwdin's method, and our own script averages over energy, so counts and shares are approximate.", "A shell's centre is the mean energy of the middle 80% of its filled states, over all its element's atoms, and its marks are the means around their 10% and 90% points. Its count includes its share of the bonds, so a formally empty shell has one too.", "In our tests against measurement (in arXiv:1505.05245 and arXiv:2007.11150), r²SCAN put the d states of Zn and Cd 1.6 to 3.2 eV too high.", "Energies are from the Fermi level, and states are counted down to −12 eV, or −17 for Zn 3d and Al 3p. A shell may have gaps between its marks, so its centre is a mean and needn't be a level. Weight in a distant band can pull a mark far out, and the centre too.", "Densities of states are of both spins, and are converged to about 5%, except beside narrow peaks and in dips. Those at the Fermi level are averaged over about 0.1 eV, so beside a steep edge they take in its tail.", "The rest of the states lies in shells that aren't named, such as most elements' outer s, or in no orbital, as between the atoms. Most metals' empty p shells aren't projected on, so their neighbours' counts and shares take in part of that weight."], "values": {"filled_shells": {"Ni 3d": {"electrons_per_atom": 9.0, "centre_eV": -2.07, "lower_mark_eV": -3.7, "upper_mark_eV": -1.1}, "Zn 3d": {"electrons_per_atom": 10.0, "centre_eV": -7.19, "lower_mark_eV": -7.5, "upper_mark_eV": -6.7}, "Al 3p": {"electrons_per_atom": 2.6, "centre_eV": -4.0, "lower_mark_eV": -7.9, "upper_mark_eV": -0.8}}, "states_at_the_fermi_level_per_eV_per_atom": 0.29, "mean_states_per_eV_per_atom_in_ranges_from_the_fermi_level": {"−1.5 to 0 eV": 0.87, "−0.3 to 0 eV": 0.37, "0 to 0.3 eV": 0.26, "0 to 1.5 eV": 0.28}, "shares_at_the_fermi_level_percent": {"Ni 3d": 45, "Al 3p": 26, "Zn 3d": 1, "the rest": 28}, "states_at_the_fermi_level_per_eV_per_atom_of_its_element": {"Ni 3d": 0.3, "Zn 3d": 0.011, "Al 3p": 0.27}}, "structure": {"cell": {"a": 4.007, "c": 19.272}, "sites": [["Ni", "3a", 0, 0, 0], ["Ni", "6c", 0, 0, 0.2588], ["Zn", "6c", 0, 0, 0.1312], ["Al", "6c", 0, 0, 0.3841]], "relaxed_in": "r²SCAN", "starting_structure": "a calculated one from the Alexandria database"}, "ground_state": {"method": "r²SCAN", "program": "our DFT code", "energy_above_hull_meV_per_atom": 58, "magnetic_order": "none"}, "notes_on_the_results": {"notes": ["Within 1.5 eV of the Fermi level the density of states, per eV and atom and averaged over about 0.1 eV, is highest (2.55) at −1.45 eV. It stays above half of that from −2.08 to −1.23 eV, which reaches beyond those 1.5 eV. Within 1.5 eV of the Fermi level it is lowest (0.23) at +0.90 eV."]}, "run_times": {"this_property": ["Our DFT code, r²SCAN single point with density of states (7 atoms, 10×10×10 k-mesh, 19×19×19 k-mesh for the density of states): 18 s on 16 vCPUs (AMD EPYC)."]}}